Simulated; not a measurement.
{"title": "Diffusion of Cu through RhAl, by Al vacancies", "series": ["Cu in intermetallic compounds, on a host atom's site", "Guests in RhAl, on the Al site"], "method": "Plane-wave PAW DFT in our DFT code, in a neutral periodic cell of the ideal crystal, of fixed size, at 0 K, with no zero-point energy or spin–orbit coupling. The learned potential PET-OMat-S 1.0 proposed starting structures, and gives none of the values. r²SCAN relaxed them with quicker settings: a 2×2×2 k-mesh, a smearing of 0.2 eV, coarser grids, larger cores for a host's late metals, and plane waves that fade out around 390 eV. r²SCAN's energies are single points at those structures, on a 8×8×8 mesh (interpolated from a coarser one) with that cutoff at 450 eV and a search for lower electronic and magnetic states, and are extrapolated from a smearing of 0.1 eV to none. PBEsol, RPBE and optB86b-vdW gave single points on the coarse mesh, with spin only where r²SCAN has moments and with those structures stretched to each one's own lattice, and take r²SCAN's correction for the mesh.", "search": "The potential found 13 forms and tried 88 paths between them. r²SCAN then made 17 relaxations, screened the saddles that could matter by single points, and made 6 climbing-image elastic bands, from bent starts. No saddle's vibrations were calculated. The search allows one vacancy, within 5.4 Å of the guest, and at most one host atom on a wrong site, so it leaves out clusters of vacancies. This is diffusion through the perfect lattice, while in a real film grain boundaries are often much faster.", "definitions": "The migration barrier is the highest saddle of the lowest path found on which the guest can travel without end, over the defect's lowest form. The pair has to travel as a whole, so the vacancy must also get round the guest, or leave it and come back. A binding energy is positive where the two attract. The activation energies are the highest saddle over the lone guest on its site, with and without the cost of making the vacancy, and hold at low temperature while few guests are paired. But where a vacancy costs less than the binding energy, most guests on these sites are paired in equilibrium, so the one with equilibrium vacancies counts from the pair, and equals the migration barrier. Clusters aren't allowed for. A guest that prefers another sort of site has to pay that difference too. A removed host atom goes to a reservoir at either of two limits. Each is where the host meets that pure element (face-centred cubic Rh; face-centred cubic Al) or, if that comes first, where the other element's vacancies cost nothing. Each method has its own limits, which are named as in r²SCAN. These are outer bounds, which ignore antisites, the host's other compounds and any that the guest would form. A relaxation volume is by how much the defect would swell a free crystal, and directions are on the conventional cell's three axes.", "known_errors": "Against measurements, the main method's activation energies with equilibrium vacancies, taken at a pure element's chemical potential or midway between the two and not at these records' narrower limits, were 51% off on average (2.25 eV, and at worst 101% too high, for Mo in MoSi₂) for 10 cases in TiC, ZrC, NbC, NiAl, MoSi₂, TiSi₂, CoSi₂ and TiN, and 9 were too high. That misses our mark for the values. The other functionals erred alike. The cell's size and the search's limits explain a part. The rest, which wasn't tested, is probably that real samples are off stoichiometry, and diffuse by clusters of defects or along boundaries. So diffusion in a real film may be many decades faster. The barrier wasn't checked apart from the other terms. In tests, a final mesh 1.6 times as dense moved 9 barriers by 0.01 eV on average (0.4% of their size, and 0.03 eV at most), and 21 vacancies' formation energies by 0.03 eV on average (1.4% of their size, and 0.13 eV at most). Cells of twice the size moved 14 barriers by 0.09 eV on average (3.0% of their size, and 0.39 eV at most), and 12 vacancies' formation energies by 0.07 eV on average (2.3% of their size, and 0.29 eV at most). VASP in our DFT code's place moved 7 barriers by 0.01 eV on average (0.3% of their size, and 0.02 eV at most), and 4 vacancies' formation energies by 0.01 eV on average (0.3% of their size, and 0.02 eV at most). The search can miss a lower path or form. Of 53 routes that a test searched again, twice as hard and with other potentials, 4 ended with a saddle or a resting form over 0.1 eV lower, and 2 with one that much higher, by up to 23% of the barrier. Binding energies are less sure in proportion. The denser mesh moved 7 of them by 0.03 eV on average (9% of their size, and 0.06 eV at most), and the larger cells moved 10 by 0.04 eV (10%, and 0.14 eV at most).", "host": {"name": "RhAl", "structure": "CsCl type", "space_group": "Pm-3m (221)", "r²SCAN lattice constants, Å": [2.979, 2.979, 2.979], "r²SCAN bulk modulus, GPa": 213, "supercell": "108 sites, at least 12.64 Å from their images", "formation energy, eV per atom": {"r²SCAN": -1.16, "PBEsol": -1.09, "RPBE": -1.06, "optB86b-vdW": -1.07}, "r²SCAN mean Bader charges, e": {"Rh": -2.15, "Al": 2.15}, "r²SCAN chemical potentials, in eV from the pure elements'": {"Rh-rich (where Al vacancies cost nothing)": {"Rh": -0.2, "Al": -2.13}, "Al-rich (where Rh vacancies cost nothing)": {"Rh": -1.98, "Al": -0.34}}}, "values": {"migration barrier, eV": {"r²SCAN": 2.36, "PBEsol": 2.39, "RPBE": 2.13, "optB86b-vdW": 2.23}, "vacancy's formation energy, eV": {"against pure Al": {"r²SCAN": 2.13, "PBEsol": 2.22, "RPBE": 1.89, "optB86b-vdW": 2.02}, "Rh-rich (where Al vacancies cost nothing)": {"r²SCAN": 0.0, "PBEsol": 0.05, "RPBE": 0.0, "optB86b-vdW": 0.0}, "Al-rich (where Rh vacancies cost nothing)": {"r²SCAN": 1.78, "PBEsol": 1.98, "RPBE": 1.59, "optB86b-vdW": 1.73}}, "activation energy with equilibrium vacancies, eV": {"Rh-rich (where Al vacancies cost nothing)": {"r²SCAN": 2.52, "PBEsol": 2.57, "RPBE": 2.27, "optB86b-vdW": 2.37}, "Al-rich (where Rh vacancies cost nothing)": {"r²SCAN": 4.3, "PBEsol": 4.51, "RPBE": 3.85, "optB86b-vdW": 4.1}}, "binding energy of the lowest pair, eV": {"r²SCAN": -0.15, "PBEsol": -0.14, "RPBE": -0.14, "optB86b-vdW": -0.14}, "activation energy at a fixed concentration of vacancies, eV": {"r²SCAN": 2.52, "PBEsol": 2.53, "RPBE": 2.27, "optB86b-vdW": 2.37}, "r²SCAN binding energy of a pair 5.16 Å apart, eV": -0.19, "the path's highest hop that moves the guest": {"in which": "the guest moves 2.93 Å", "its top over the lowest pair, eV": {"r²SCAN": 2.36, "PBEsol": 2.39, "RPBE": 2.13, "optB86b-vdW": 2.23}}, "directions": "That barrier is for travel in all three dimensions.", "agreement": "r²SCAN, PBEsol, RPBE and optB86b-vdW put the migration barrier from 2.13 to 2.39 eV, a spread of 11% of r²SCAN's value."}, "rates": {"about": "Each is log₁₀ of a rate in s⁻¹, as ν exp(−E/kT) with that functional's energy. ν is 4.4 THz, the frequency in a sine-shaped well of the limiting hop's r²SCAN height, length and mass. That leaves out the entropy and the number of equivalent hops, which can add two or more decades, and an error of 0.1 eV is 0.75 decades at 400 °C.", "one pair's passages over the highest saddle": {"100 °C": {"r²SCAN": -19.3, "PBEsol": -19.6, "RPBE": -16.1, "optB86b-vdW": -17.5}, "400 °C": {"r²SCAN": -5.1, "PBEsol": -5.2, "RPBE": -3.3, "optB86b-vdW": -4.1}, "800 °C": {"r²SCAN": 1.5, "PBEsol": 1.4, "RPBE": 2.7, "optB86b-vdW": 2.2}}}, "the lowest form, in r²SCAN": {"form": "The guest is on a site of Al, 0.01 Å from its centre. Empty site: Al (4.2 Å from the guest).", "guest's nearest atoms' distances, Å": {"Rh": [2.6, 2.6, 2.61, 2.61, 2.61, 2.61, 2.62, 2.62], "Al": [2.92, 2.92, 2.93, 2.94, 2.94, 2.94]}, "guest's Bader charge, e": 0.14, "guest's Bader volume, Å³": 10.8, "guest's moment, μB": 0.0, "relaxation volume, Å³": -7.6, "atoms around the guest (x y z from it, Å)": "Rh 1.50 1.51 1.50; Rh 1.50 -1.51 1.50; Rh -1.52 -1.50 1.51; Rh -1.52 1.50 1.51; Rh 1.51 1.50 -1.52; Rh 1.51 -1.50 -1.52; Rh -1.51 1.51 -1.51; Rh -1.51 -1.51 -1.51; Al 0.01 2.92 0.01; Al 0.01 -2.92 0.01; Al 0.05 0.00 2.93; Al 2.94 0.00 0.05; Al -0.01 0.00 -2.94; Al -2.94 0.00 -0.01"}, "the highest saddle, in r²SCAN": {"on a hop in which": "the guest moves 2.93 Å", "guest's nearest atoms' distances, Å": {"Rh": [2.34, 2.34, 2.34, 2.34]}, "guest's Bader charge, e": 0.17, "guest's Bader volume, Å³": 13.0, "guest's moment, μB": 0.0, "relaxation volume, Å³": -0.1, "atoms around the guest (x y z from it, Å)": "Rh 1.65 0.00 -1.65; Rh -1.65 0.00 -1.65; Rh 1.65 0.00 1.65; Rh -1.65 0.00 1.65; Al 0.00 1.47 -2.93; Al 0.00 -1.47 -2.93; Al 2.93 1.47 0.00; Al 2.93 -1.47 0.00; Al -2.93 1.47 0.00; Al -2.93 -1.47 0.00; Al 0.00 -1.47 2.93; Al 0.00 1.47 2.93"}, "path": {"about": "Energies here are r²SCAN's with the quicker settings, over form A, which is the lowest with the final ones. These hops can be repeated without end, and each round advances the guest by 2.11 Å along [1 0 -1] on average.", "forms": {"A": {"energy, eV": 0.0, "form": "The guest is on a site of Al, 0.01 Å from its centre. Empty site: Al (4.2 Å from the guest)."}, "B": {"energy, eV": 0.18, "form": "The guest is on a site of Al, 0.02 Å from its centre. Empty site: Al (3.0 Å from the guest)."}}, "hops": [{"from": "A", "to": "B", "in which": "an atom of Al moves 2.86 Å", "top, eV": 2.19}, {"from": "B", "to": "B", "in which": "the guest moves 2.93 Å", "top, eV": 2.38}, {"from": "B", "to": "A", "in which": "an atom of Al moves 2.86 Å", "top, eV": 2.19}]}, "run_times": ["r²SCAN relaxation of the perfect supercell, in our DFT code (108 atoms): 87 s on 16 vCPUs (AMD EPYC).", "r²SCAN single points at the full cutoff, on the fine mesh with a search for lower electronic states, and on the coarse mesh, in our DFT code, 7 runs (107 to 108 atoms): 44 to 51 s each on one H100.", "single points in PBEsol, RPBE, optB86b-vdW, in our DFT code, 4 runs (107 to 108 atoms): 9 to 27 s each on one H100.", "relaxations of a reference crystal or molecule in each functional, in our DFT code, 8 runs (1 to 2 atoms): 5 to 16 s each on 8 vCPUs (AMD EPYC).", "a search for forms and paths with the learned potential PET-OMat-S 1.0, which only proposes structures (107 atoms): 620 s on 8 vCPUs (AMD EPYC).", "a stretch of the search for the lowest path, which is many r²SCAN relaxations and elastic bands, in our DFT code (107 atoms): 136 s on one H100.", "a search for single sites' forms with the learned potential PET-OMat-S 1.0, which only proposes structures, 2 runs (107 to 108 atoms): 36 to 154 s each on 4 vCPUs (AMD EPYC, Intel Xeon).", "r²SCAN relaxations of one site, in our DFT code, 2 runs (107 to 108 atoms): 30 to 57 s each on 8 vCPUs (AMD EPYC)."]}